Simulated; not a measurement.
{"formula": "Ba2Ac2Mn4O11", "space_group": "Cmmm", "property": "refractive index and optical absorption", "method": {"name": "r²SCAN+U by independent particles, moved to HSE06's gap, without excitons, local fields, phonons or spin–orbit coupling", "program": "dft", "known_error": "We have no test on magnets, and in our tests on 54 other crystals with direct gaps over 1.2 eV, it missed the refractive index measured below the gap by 3% on average."}, "notes": ["HSE06 can hold up moments and open a false gap in a compound that is really a metal, as many with one d electron or a mixed valence are.", "The onsets share the error of HSE06's gap. In our tests on 44 magnetic insulators of 3d metals, HSE06 missed the measured gap, mostly an edge of absorption, by 0.7 eV on average, and was usually too wide.", "The remaining notes are on the crystal's structure and ground state.", "In our tests on oxides, the gap in r²SCAN with a U missed measured ones by 0.5 eV on average, and was about as often too wide as too narrow.", "r²SCAN+U can choose the wrong magnetic order, or give one to a crystal that really has none."], "caution": "Some of these results are doubtful; see the notes after them.", "structure": {"cell": {"a": 8.29, "b": 15.704, "c": 3.909}, "sites": [["Ba", "4e", 0.25, 0.25, 0], ["Mn", "4j", 0, 0.1241, 0.5], ["Mn", "4j", 0, 0.3738, 0.5], ["Ac", "4g", 0.2645, 0, 0], ["O", "2c", 0.5, 0, 0.5], ["O", "4i", 0, 0.0985, 0], ["O", "4i", 0, 0.3803, 0], ["O", "4j", 0, 0.2539, 0.5], ["O", "8q", 0.2289, 0.1114, 0.5]], "relaxed_in": "r²SCAN+U (U = 1.7 eV on Mn)", "starting_structure": "a guess, made by putting other elements into another crystal's structure, and relaxing or resizing it with learned potentials"}, "values": {"refractive_index_at_long_wavelengths": 2.34, "electronic_permittivity": 5.47, "refractive_index_at_589_nm": 2.63, "refractive_index_at_589_nm_by_polarisation": {"along a": 2.67, "along b": 2.52, "along c": 2.71}, "birefringence_at_long_wavelengths": 0.091, "birefringence_at_589_nm": 0.189, "abbe_number": null, "onset_of_direct_absorption_at_1_per_μm_eV": 2.36, "onset_above_band_gap_eV": 0.85, "onset_of_direct_absorption_at_10_per_μm_eV": 2.42, "direct_absorption_at_589_nm_per_μm": 0, "efficiency_of_an_ideal_solar_cell_0.5_μm_thick_by_direct_absorption_percent": 8.7}, "ground_state": {"method": "r²SCAN+U", "program": "dft", "energy_above_hull_meV_per_atom": 0, "magnetic_order": "antiferromagnetic"}, "notes_on_the_results": {"notes": ["Every transition is moved up by 1.21 eV, which makes the least direct gap 2.36 eV, as in HSE06. The band gap in HSE06 is 1.50 eV, and without phonons nothing is absorbed between the two.", "The transition across r²SCAN+U's least direct gap is weak: its Kane energy 2|p|²/m is 0.12 eV, as a mean over polarisations (0.00 along a, 0.00 along b and 0.35 along c). The first transition at that point whose mean Kane energy is 1 eV or more lies 1.57 eV higher. But absorption is strong just above that gap, so the transition across the least direct gap doesn't describe the edge.", "The polarisations' onsets lie close together: their spread, from where one reaches 1 per μm to where all do, is 0.03 eV.", "Up to 9 eV, the mean ε₂, smoothed by 0.1 eV, has peaks of 5.5 at 3.3 eV and 3.9 at 6.4 eV.", "The mean index rises by 0.2263 from 656 to 486 nm, for an Abbe number of 7.2, which doesn't count, since the crystal absorbs at or near those wavelengths.", "Sunlight (AM1.5G) offers 28.9 mA/cm² above the band gap of 1.50 eV, of which a film 500 nm thick on a mirror, with no reflection at its front, absorbs 8.1 by direct transitions. With only the radiative loss of a perfect absorber with that gap, a film's efficiency would be 8.7%. With so indirect a gap a real film also absorbs with a phonon's help, as silicon does, and could be far more efficient. That is as uncertain as the absorption near the edge.", "The shift exceeds the gap that it corrects, so the strength of the absorption near the edge is uncertain. Where that absorption is strong, the index is uncertain too, even at long wavelengths. In a magnet one shift for all transitions is crude, and those within an ion's own shell, which colour many such crystals, are missing."]}, "run_times": {"this_property": ["HSE06 single point with band energies (38 atoms, 10 k-points, bands at 2 k-points, spin-polarised): 76 s on 32 vCPUs (Intel Xeon).", "r²SCAN+U single point with independent-particle optics, 2 runs (38 atoms, 200 k-points, spin-polarised): 7.2 min (1 k-point for the optics, 156 empty bands) and 3.0 h (219 empty bands, k·p interpolation between the k-points) on 16 vCPUs (Intel Xeon).", "Together these used 51 vCPU-hours."]}}